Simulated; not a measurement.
{"formula": "NH4B6PO10(OH)4·H2O", "space_group": "P-1", "property": "electric field gradients and quadrupole couplings", "method": {"name": "r²SCAN+rVV10", "program": "dft", "known_error": "In our tests on 74 crystals, 83 quadrupole couplings of various elements lay typically 10% from the measured ones, and within 25% four times in five, though small ones can be far off."}, "notes": ["The gradients are for atoms at rest. Vzz is the tensor's principal value of largest size. A coupling is the size of eQVzz/h, for the isotope's tabulated quadrupole moment Q (Stone, IAEA, INDC(NDS)-0833, 2021). A site's number counts its element's sites in the structure's order.", "Our tests had no ²H, and no ¹⁴N in a molecule. Where water or a CH₃, NH₃ or NH₄ group turns, a measured coupling is an average, and can be far smaller.", "The remaining notes are on the crystal's structure and ground state.", "The gap in r²SCAN+rVV10 is typically 20 to 30% too narrow, by our tests."], "caution": "Some of these results are doubtful; see the notes after them.", "values": {"sites": {"N": {"Vzz_1e21_V_per_m2": -0.56, "asymmetry": 0.33, "isotope": "14N", "quadrupole_coupling_size_MHz": 0.279, "highest_NQR_line_MHz": 0.232}, "H1": {"Vzz_1e21_V_per_m2": 2.44, "asymmetry": 0.01, "isotope": "2H", "quadrupole_coupling_size_MHz": 0.169, "highest_NQR_line_MHz": 0.127}, "H2": {"Vzz_1e21_V_per_m2": 2.97, "asymmetry": 0.02, "isotope": "2H", "quadrupole_coupling_size_MHz": 0.205, "highest_NQR_line_MHz": 0.155}, "H3": {"Vzz_1e21_V_per_m2": 4.06, "asymmetry": 0.11, "isotope": "2H", "quadrupole_coupling_size_MHz": 0.281, "highest_NQR_line_MHz": 0.218}, "H4": {"Vzz_1e21_V_per_m2": 3.48, "asymmetry": 0.09, "isotope": "2H", "quadrupole_coupling_size_MHz": 0.241, "highest_NQR_line_MHz": 0.186}, "H5": {"Vzz_1e21_V_per_m2": 3.24, "asymmetry": 0.09, "isotope": "2H", "quadrupole_coupling_size_MHz": 0.224, "highest_NQR_line_MHz": 0.173}, "H6": {"Vzz_1e21_V_per_m2": 2.95, "asymmetry": 0.03, "isotope": "2H", "quadrupole_coupling_size_MHz": 0.204, "highest_NQR_line_MHz": 0.154}, "H7": {"Vzz_1e21_V_per_m2": 2.96, "asymmetry": 0.01, "isotope": "2H", "quadrupole_coupling_size_MHz": 0.205, "highest_NQR_line_MHz": 0.154}, "H8": {"Vzz_1e21_V_per_m2": 3.8, "asymmetry": 0.12, "isotope": "2H", "quadrupole_coupling_size_MHz": 0.263, "highest_NQR_line_MHz": 0.205}, "H9": {"Vzz_1e21_V_per_m2": 3.18, "asymmetry": 0.09, "isotope": "2H", "quadrupole_coupling_size_MHz": 0.22, "highest_NQR_line_MHz": 0.17}, "H10": {"Vzz_1e21_V_per_m2": 3.59, "asymmetry": 0.07, "isotope": "2H", "quadrupole_coupling_size_MHz": 0.248, "highest_NQR_line_MHz": 0.191}, "B1": {"Vzz_1e21_V_per_m2": 0.48, "asymmetry": 0.53, "Vzz_axis": "at 84° to its shortest bond (to O)", "isotope": "11B", "quadrupole_coupling_size_MHz": 0.47, "highest_NQR_line_MHz": 0.246}, "B2": {"Vzz_1e21_V_per_m2": 2.52, "asymmetry": 0.37, "Vzz_axis": "at 89° to its shortest bond (to O)", "isotope": "11B", "quadrupole_coupling_size_MHz": 2.48, "highest_NQR_line_MHz": 1.27}, "B3": {"Vzz_1e21_V_per_m2": 2.53, "asymmetry": 0.28, "Vzz_axis": "at 90° to its shortest bond (to O)", "isotope": "11B", "quadrupole_coupling_size_MHz": 2.48, "highest_NQR_line_MHz": 1.26}, "B4": {"Vzz_1e21_V_per_m2": 2.49, "asymmetry": 0.34, "Vzz_axis": "at 89° to its shortest bond (to O)", "isotope": "11B", "quadrupole_coupling_size_MHz": 2.44, "highest_NQR_line_MHz": 1.24}, "B5": {"Vzz_1e21_V_per_m2": 2.49, "asymmetry": 0.38, "Vzz_axis": "at 89° to its shortest bond (to O)", "isotope": "11B", "quadrupole_coupling_size_MHz": 2.44, "highest_NQR_line_MHz": 1.25}, "B6": {"Vzz_1e21_V_per_m2": 0.62, "asymmetry": 0.58, "Vzz_axis": "at 87° to its shortest bond (to O)", "isotope": "11B", "quadrupole_coupling_size_MHz": 0.606, "highest_NQR_line_MHz": 0.32}, "P": {"Vzz_1e21_V_per_m2": 1.58, "asymmetry": 0.32}, "O1": {"Vzz_1e21_V_per_m2": 8.56, "asymmetry": 0.31, "isotope": "17O", "quadrupole_coupling_size_MHz": 5.3, "highest_NQR_line_MHz": 1.56}, "O2": {"Vzz_1e21_V_per_m2": 10.4, "asymmetry": 0.39, "isotope": "17O", "quadrupole_coupling_size_MHz": 6.43, "highest_NQR_line_MHz": 1.88}, "O3": {"Vzz_1e21_V_per_m2": 11.4, "asymmetry": 0.54, "isotope": "17O", "quadrupole_coupling_size_MHz": 7.08, "highest_NQR_line_MHz": 2.02}, "O4": {"Vzz_1e21_V_per_m2": 8.25, "asymmetry": 0.43, "isotope": "17O", "quadrupole_coupling_size_MHz": 5.1, "highest_NQR_line_MHz": 1.48}, "O5": {"Vzz_1e21_V_per_m2": 10.2, "asymmetry": 0.31, "isotope": "17O", "quadrupole_coupling_size_MHz": 6.31, "highest_NQR_line_MHz": 1.86}, "O6": {"Vzz_1e21_V_per_m2": -14.3, "asymmetry": 0.82, "isotope": "17O", "quadrupole_coupling_size_MHz": 8.85, "highest_NQR_line_MHz": 2.41}, "O7": {"Vzz_1e21_V_per_m2": 11.8, "asymmetry": 0.31, "isotope": "17O", "quadrupole_coupling_size_MHz": 7.32, "highest_NQR_line_MHz": 2.15}, "O8": {"Vzz_1e21_V_per_m2": 7.75, "asymmetry": 0.32, "isotope": "17O", "quadrupole_coupling_size_MHz": 4.8, "highest_NQR_line_MHz": 1.41}, "O9": {"Vzz_1e21_V_per_m2": 7.65, "asymmetry": 0.12, "isotope": "17O", "quadrupole_coupling_size_MHz": 4.74, "highest_NQR_line_MHz": 1.42}, "O10": {"Vzz_1e21_V_per_m2": 9.93, "asymmetry": 0.27, "isotope": "17O", "quadrupole_coupling_size_MHz": 6.15, "highest_NQR_line_MHz": 1.82}, "O11": {"Vzz_1e21_V_per_m2": 12.1, "asymmetry": 0.38, "isotope": "17O", "quadrupole_coupling_size_MHz": 7.49, "highest_NQR_line_MHz": 2.19}, "O12": {"Vzz_1e21_V_per_m2": 8.69, "asymmetry": 0.29, "isotope": "17O", "quadrupole_coupling_size_MHz": 5.38, "highest_NQR_line_MHz": 1.59}, "O13": {"Vzz_1e21_V_per_m2": 12.4, "asymmetry": 0.24, "isotope": "17O", "quadrupole_coupling_size_MHz": 7.7, "highest_NQR_line_MHz": 2.29}, "O14": {"Vzz_1e21_V_per_m2": 10.7, "asymmetry": 0.33, "isotope": "17O", "quadrupole_coupling_size_MHz": 6.64, "highest_NQR_line_MHz": 1.95}, "O15": {"Vzz_1e21_V_per_m2": 8.86, "asymmetry": 0.23, "isotope": "17O", "quadrupole_coupling_size_MHz": 5.48, "highest_NQR_line_MHz": 1.63}}}, "structure": {"cell": {"a": 7.876, "b": 9.092, "c": 9.866, "alpha": 69.51, "beta": 71.36, "gamma": 68.33}, "sites": [["N", "2i", 0.1387, 0.1287, 0.3523], ["H", "2i", 0.0269, 0.105, 0.3379], ["H", "2i", 0.0898, 0.1873, 0.4351], ["H", "2i", 0.1405, 1.0163, 0.7222], ["H", "2i", 0.1442, 0.5819, 0.4884], ["H", "2i", 0.1341, 0.5858, 0.8551], ["H", "2i", 0.1966, 0.2009, 0.2557], ["H", "2i", 0.2391, 0.0209, 0.3831], ["H", "2i", 0.2865, 0.8732, 0.6588], ["H", "2i", 0.333, 0.3331, 0.0013], ["H", "2i", 0.3947, 0.36, 0.3448], ["B", "2i", 0.0483, 0.7816, 0.0385], ["B", "2i", 0.0883, 0.6615, 0.2924], ["B", "2i", 0.2222, 0.4963, 0.1186], ["B", "2i", 0.2732, 0.4326, 0.7293], ["B", "2i", 0.4446, 0.2831, 0.5445], ["B", "2i", 0.4999, 0.1599, 0.7969], ["P", "2i", 0.2632, 0.9767, 0.0082], ["O", "2i", -0.0122, 0.7804, 0.1944], ["O", "2i", 0.0606, 0.6745, 0.4312], ["O", "2i", 0.1092, 0.1335, 0.0373], ["O", "2i", 0.1309, 0.6184, 0.0166], ["O", "2i", 0.143, 0.5704, 0.759], ["O", "2i", 0.1683, 0.9578, 0.6488], ["O", "2i", 0.1911, 0.8724, 0.9602], ["O", "2i", 0.2165, 0.5221, 0.2511], ["O", "2i", 0.3053, 0.417, 0.5873], ["O", "2i", 0.3217, 0.3449, 0.0996], ["O", "2i", 0.3252, 0.878, 0.155], ["O", "2i", 0.3714, 0.3125, 0.8287], ["O", "2i", 0.4241, 0.0177, 0.8813], ["O", "2i", 0.4798, 0.2722, 0.4037], ["O", "2i", 0.4533, 0.8332, 0.3584]], "relaxed_in": "r²SCAN+rVV10", "starting_structure": "a measured one from the Crystallography Open Database"}, "ground_state": {"method": "r²SCAN+rVV10", "program": "dft", "energy_above_hull_meV_per_atom": 1, "magnetic_order": "none"}, "notes_on_the_results": {"notes": ["By Löwdin's projections, B2's p orbital along the axis of Vzz holds 0.52 electrons, and the two across it 0.60 each on average; B3's p orbital along the axis of Vzz holds 0.51 electrons, and the two across it 0.60 each on average; B4's p orbital along the axis of Vzz holds 0.52 electrons, and the two across it 0.60 each on average. These counts move charge from anions to cations, so they compare only between sites with like neighbours, and to about 0.03 electron. In our tests an imbalance of under 0.2 electron followed the gradient poorly.", "Where the asymmetry is near 1, Vzz's sign and axis say little.", "The remaining notes are on the crystal's structure and ground state.", "Its volume ends 6% smaller than in the measured structure from which it began. The calculation leaves out thermal and zero-point expansion."]}, "run_times": {"this_property": ["r²SCAN+rVV10 single point with electric field gradients (66 atoms, 80 k-points): 36 s on 16 vCPUs (AMD EPYC).", "r²SCAN+rVV10 single point (66 atoms, 80 k-points): 54 s on 16 vCPUs (AMD EPYC).", "Together these used 24 vCPU-minutes."]}}